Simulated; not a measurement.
{"formula": "BiIn3S6", "space_group": "P2_1/m", "property": "vacancy", "of": {"defect": "S vacancy", "site": ["S", "2e", 0.1518, 0.25, 0.1072], "charge": 0}, "method": {"name": "r²SCAN+rVV10 supercell, relaxed in a fixed cell", "program": "dft", "known_error": "In 25 pure metals the vacancy's energy was 0.3 eV from the measured one on average and up to 1.1 eV off, and five vacancies other than O's in compounds with a gap were 0.2 to 1.1 eV too low; no alloy or metallic compound was checked, and of magnetic compounds only two oxides, whose O vacancies were 0.3 and 0.9 eV too high."}, "notes": ["It is in a supercell of 60 atoms that repeats every 10.7 Å.", "In the compound the chemical potential of S is at most its element's, and wherever it is lower, the vacancy costs less by as much.", "Only the neutral defect was calculated, though in a crystal with a gap a charged one may cost less.", "An element's sites are numbered in the order in which the structure lists them.", "The values leave out spin–orbit coupling.", "The remaining notes are on the crystal's structure and ground state.", "Without spin–orbit coupling, the gap in r²SCAN+rVV10 of a compound of Pb, Bi or Po can be far wider than the real one, as it is in PbTe and Bi₂Te₃.", "With spin–orbit coupling a gap in r²SCAN+rVV10 is usually too narrow, so it needn't be nearer the real one than the gap without."], "values": {"formation_energy_with_its_atom_put_in_its_element_eV": 1.88, "the_same_with_no_atom_moved_eV": 3.17, "element_as": "orthorhombic S₈ (space group Fddd)", "change_of_net_moment_muB": 0.0}, "structure": {"cell": {"a": 10.711, "b": 3.869, "c": 12.47, "beta": 116.81}, "sites": [["Bi", "2e", 0.1004, 0.25, 0.4104], ["In", "2e", 0.2775, 0.25, 0.7884], ["In", "2e", 0.4703, 0.25, 0.3624], ["In", "2e", 0.8807, 0.25, 0.0341], ["S", "2e", 0.0267, 0.25, 0.763], ["S", "2e", 0.1518, 0.25, 0.1072], ["S", "2e", 0.4869, 0.25, 0.7484], ["S", "2e", 0.6606, 0.25, 0.5795], ["S", "2e", 0.664, 0.25, 0.0651], ["S", "2e", 0.8494, 0.25, 0.4053]], "relaxed_in": "r²SCAN+rVV10", "starting_structure": "a calculated one from the Alexandria database"}, "ground_state": {"method": "r²SCAN+rVV10", "program": "dft", "energy_above_hull_meV_per_atom": 25, "magnetic_order": "none"}, "notes_on_the_results": {"notes": ["Of the sites that DFT relaxed, the cheapest is S2.", "Relaxing moves the nearest atoms: 3 In by between 0.61 Å inwards and 1.28 Å outwards. The distances that shorten by 0.4 Å or more, to under 3.6 Å, are 1 In–In from 3.87 to 2.94 Å and 1 In–S from 4.11 to 2.67 Å.", "The crystal's gap in r²SCAN+rVV10 is 1.88 eV, and the vacancy leaves no level deep in it, and no free electrons or holes. Its filled levels lie in the valence band or near it, so any electrons that it frees lie that low, which doesn't rule out a deep donor.", "One Bi lies 8.2 Å away, about as far as the supercell reaches, yet its bond to one S, which is 7.1 Å from the defect, goes from 2.86 to 2.97 Å. So the distortion may be that of the defect and its copies together, and a lone one's may differ. A learned potential (PET-OMat) gave DFT its first guesses. It also pushed the atoms around this vacancy to look for other minima, and the lowest that it reached in that way led DFT to the same energy as another starting structure. From the undistorted crystal, DFT reached the same energy. Also relaxed: S6 from a pushed guess, 0.06 eV higher (its largest move is S's 0.65 Å and its shortest new contact is In–S at 2.83 Å); S1, 0.06 eV higher (its largest move is Bi's 0.39 Å, its shortest new contact is Bi–Bi at 3.19 Å and its highest filled level lies about 0.5 eV above the valence band); S6 from its first guess, 0.15 eV higher (its largest move is Bi's 0.66 Å, its shortest new contact is In–S at 2.87 Å and its highest filled level lies about 0.4 eV above the valence band); S5 from a pushed guess, 0.19 eV higher; S5 from its first guess, 0.38 eV higher; S3 from a pushed guess, 0.42 eV higher; S4 from a pushed guess, 0.44 eV higher; S3 from its first guess, 0.69 eV higher; S4 from its first guess, 1.01 eV higher."]}, "run_times": {"this_property": ["The learned potential PET-OMat, relaxations of a supercell with a vacancy (59 atoms, 6 defect positions): 90 s on 16 vCPUs (AMD EPYC).", "r²SCAN+rVV10 relaxation in a fixed cell, 19 runs (6 k-points): from 25 s (59 atoms, 7 steps) to 71 s (59 atoms, 17 steps) on 16 vCPUs (AMD EPYC), summing to 13 min.", "r²SCAN+rVV10 single point, 47 runs: from 8 s (20 atoms, 48 k-points) to 37 s (59 atoms, 6 k-points, spin-polarised) on 16 vCPUs (AMD EPYC), summing to 21 min.", "r²SCAN+rVV10 single point (20 atoms, 18 k-points): 15 s on 4 vCPUs (AMD EPYC).", "Together these used 9.5 vCPU-hours.", "Its runs, timed or not, include those on the perfect crystal, but not any shared ones behind its element's energy."]}}